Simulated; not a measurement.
{"formula": "Hf4Fe2In5", "space_group": "P2/m", "property": "magnetocrystalline anisotropy and orbital moments", "method": {"name": "r²SCAN with spin–orbit coupling, in the projected form, by second variation, summed by tetrahedra", "program": "dft", "known_error": "On 20 ferromagnetic metals in our tests, given their measured structures and orders, it had the measured easy direction for 16 and the anisotropy constant within a factor of two for 10, but another order can reverse its sign. r²SCAN has no unique form for spins that can tilt. On 60 random magnets with small cells, in the DFT code but with smearing, older PAW data and coarser k-meshes, the spin–orbit part in its multicollinear form, which we trust less, differed from the projected form's by a median of 21%, and had the other sign for 6. In the projected form, second variation came within 10% of self-consistent runs for 56 of the 58 of those that had both."}, "notes": ["With so heavy an element, second variation can be a third off a self-consistent result.", "The anisotropy is for 0 K, and includes the dipolar energy. We haven't tested the orbital moments against measurements.", "An element's sites are numbered as they come in the structure.", "The remaining notes are on the crystal's structure and ground state.", "r²SCAN puts the magnetic metals Cr, Fe and Co too low in energy beside many of their compounds, so one that has been made can seem unstable, most of all where that element is among its competing phases.", "r²SCAN can give a metal moments that are too large, or that the real one lacks, and can choose the wrong order."], "values": {"anisotropy_constant_MJ_per_m3": 0.47, "anisotropy_energy_meV_per_magnetic_atom": 0.32, "easy_axis": "b", "hard_axis": "[0.64 0 1]", "direction_is_clear_of_the_k_point_error": true, "spin_magnetisation_T": 0.09, "orbital_moments_μB": {"spins along b": {"Hf1": -0.017, "Hf2": -0.017, "Fe": 0.038}, "spins along [1 0 −0.39]": {"Hf1": -0.015, "Hf2": -0.014, "Fe": 0.052}}}, "structure": {"cell": {"a": 7.515, "b": 3.267, "c": 9.037, "beta": 94.84}, "sites": [["Hf", "2m", 0.3009, 0, 0.5632], ["Hf", "2m", 0.3133, 0, 0.1593], ["Fe", "2n", 0.4246, 0.5, 0.3681], ["In", "1b", 0, 0.5, 0], ["In", "2n", 0.0408, 0.5, 0.3348], ["In", "2n", 0.3477, 0.5, 0.8617]], "relaxed_in": "r²SCAN", "starting_structure": "a calculated one, made by putting other elements into a structure from the Materials Project or the Crystallography Open Database and relaxing it with the learned potential PET-OMat"}, "ground_state": {"method": "r²SCAN", "program": "dft", "energy_above_hull_meV_per_atom": 7, "magnetic_order": "ferromagnetic"}, "notes_on_the_results": {"notes": ["Spin–orbit coupling is added to the collinear state by second variation. In r²SCAN the spin moments within atomic spheres are Hf1 −0.17, Hf2 −0.12, Fe 1.50 μB.", "The easiest direction is b. Spins along [1 0 −0.39] cost 0.324 meV per magnetic atom more, and along [0.64 0 1], the hardest, 0.651. The barrier between the first two is K = 0.47 MJ/m³, to within about 0.03 from the k-points and how they are summed.", "In meV per magnetic atom, the energy along [1 0 −0.39] less that along b is made of +0.304 from spin–orbit coupling in second variation with smearing, +0.011 from removing the smearing and +0.009 from the dipolar fields between the atoms (without a sample's shape). Half the change in each element's spin–orbit energy is Hf +0.339, Fe −0.075, In +0.029. That splits what two elements cause together equally between them, and would add up to the first part if second order were exact.", "Orbital moments are means over a site's atoms, projected on orthogonalised (Löwdin) atomic orbitals, in second variation, and positive where parallel to the atom's spin.", "The anisotropy field 2|K|/M would be 12.5 T and the hardness 8.10, but no field, magnetic hardness or energy product is given as a value where μ₀M is under 0.2 T.", "The dipolar part is summed over the spin density of the run without spin–orbit coupling. It leaves out each atom's field on itself, taking an atom to be all the points that lie nearest to it. With touching spheres as the atoms, it would be +0.008 meV per magnetic atom, in place of +0.009.", "In its projected form, r²SCAN sees the spin density only along the direction that is being tested, so a tilt of the spins away from that direction has no exchange field.", "The finest k-mesh has 1,440 points. The directions' energies are summed on it by tetrahedra, which have no smearing but converge more slowly with the k-mesh. The density, the spin and orbital moments and the elements' shares have a Gaussian smearing of 0.1 eV. The PAW data and the cutoff, of 561 eV, are the defaults of the DFT code."]}, "run_times": {"this_property": ["r²SCAN single point (11 atoms, 180 k-points, spin-polarised): 40 s on 8 vCPUs (Intel Xeon).", "NumPy and SciPy, dipolar sum over the spin density: 7 s on 8 vCPUs (Intel Xeon).", "r²SCAN single point with force-theorem magnetic anisotropy, continued from the converged state (11 atoms, 180 k-points, 1,440-point k-mesh for the non-self-consistent bands, spin-polarised): 6.2 min on 8 vCPUs (Intel Xeon).", "Together these used 56 vCPU-minutes."]}}